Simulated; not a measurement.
{"formula": "LaPrGeCl2", "space_group": "P3m1", "property": "band gap", "method": {"name": "HSE06, without phonons or spin–orbit coupling", "program": "our DFT code", "known_error": "In our tests on six semiconductors with 4f electrons in the core, HSE06's gap was narrower than the measured one, mostly an edge of absorption, by 0.35 eV on average and by up to 0.6."}, "notes": ["Real 4f levels can lie within the gap, and absorb light below it.", "The remaining notes are on the crystal's structure and ground state.", "Pr is calculated as trivalent, with its 4f electrons held in the core, so their moment and levels are left out. Its PAW file is pslibrary's, regenerated with an added f projector that was set by agreement with VASP."], "caution": "The crystal's structure or ground state is in some doubt; see the notes after the results.", "structure": {"cell": {"a": 4.373, "c": 8.744}, "sites": [["La", "1a", 0, 0, 0], ["Pr", "1b", "1/3", "2/3", 0.388], ["Ge", "1c", "2/3", "1/3", 0.1955], ["Cl", "1a", 0, 0, 0.5589], ["Cl", "1b", "1/3", "2/3", 0.8287]], "relaxed_in": "r²SCAN+rVV10", "starting_structure": "a calculated one from the Open Quantum Materials Database"}, "values": {"band_gap_eV": 0.59, "gap_type": "indirect", "valence_top_at": "Γ", "conduction_bottom_at": "M", "least_direct_gap_eV": 0.87, "least_direct_gap_at": "M"}, "ground_state": {"method": "r²SCAN+rVV10", "program": "our DFT code", "energy_above_hull_meV_per_atom": 18, "band_gap_eV": 0.43, "magnetic_order_without_4f_moments": "none"}, "notes_on_the_results": {"notes": ["The remaining notes are on the crystal's structure and ground state.", "The crystal's relaxation moved far from the starting structure."]}, "run_times": {"this_property": ["Our DFT code, HSE06 single point with band energies (5 atoms, 108 k-points, bands at 4 k-points): 63 s on 16 vCPUs (Intel Xeon)."]}}